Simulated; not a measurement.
{"material": "amorphous SiO₂/largely crystalline HfO₂ with an oxide layer of 75% Ta and 25% Sc", "family": "dipole layers between amorphous silica and largely crystalline hafnia", "design": {"dopant": "Sc", "codopant": "Ta", "share": 75}, "added_cations_1e14_per_cm2": {"Sc": 1.81, "Ta": 5.44}, "method": "Learned potentials made this structure. NEP89 quenched the two films, and PET-MAD relaxed them, and then, with every mass set to 25 u, melted the middle of the stack at 5000 K, held it at 3200 K for 4.5 ps, cooled it to 1400 K in 9 ps and then to 100 K, and relaxed it. r²SCAN at 500 eV (PAW, Γ point, dipole correction) then relaxed it for up to 12 steps, towards 0.12 eV/Å. Atoms tagged 0 stayed where the potentials put them, and those tagged 2 moved as one body. The undoped stacks' and crystalline oxides' values were calculated beforehand in the DFT code, with the same PAW files. A threshold shift is the vacuum step of a blank, which is the same stack with a layer of HfO₂, less this stack's.", "check_against_measurements": "This method missed its check: for six elements, differences between mean shifts were 0.32 V off, where 0.25 was allowed and predicting no change gives 0.44. That supports a large change's direction, and not its size. The other quantities are unchecked. Measured with Sc alone, in other stacks: −0.05 V for a whole film of its oxide, with fixed charge taken out (Adachi et al., ECS Transactions 11(4), 157, 2007).", "limits": "There is no silicon channel, gate metal or fixed charge, and the layer was put at the interface by hand. The potentials have no explicit long-range electrostatics. PET-MAD's energies favour large dipoles more than r²SCAN's do, so it probably exaggerates differences between layers. The slab's free faces can set its gap. The melt's height is fixed by an assumed volume for each oxide, which the added thickness mostly repeats.", "note": "This is one small glass. Its step scatters from glass to glass by 0.6 to 1.2 V, depending on the layer, so only the mean of many is a prediction. A state's shares are as the DFT code divides it among the atoms, and another division would give other shares.", "zero_of_the_shifts": "The blank only adds HfO₂ to HfO₂, which should shift nothing, yet its vacuum step lies 0.26 ± 0.05 V from that of the stack with no layer, for an unknown cause. So the zero of these shifts is unsure by about that much, and those from the blank were mostly more negative than the measured ones. This layer's mean shift is negative from the blank and positive from the stack with no layer, so the calculation doesn't show which way it moves a threshold.", "threshold_shift_of_all_cells_V": {"mean": -0.075, "standard_error": 0.071, "cells": 124, "mean_from_the_stack_with_no_layer": 0.193}, "r2SCAN": {"vacuum_step_hafnia_less_silica_eV": -1.5, "slab_gap_eV": 3.774, "highest_filled_state_shares": {"O": 0.96, "Si": 0.0, "Hf": 0.04, "Sc": 0.0, "Ta": 0.0}, "lowest_empty_state_shares": {"O": 0.32, "Si": 0.0, "Hf": 0.06, "Sc": 0.04, "Ta": 0.58}, "threshold_shift_V": 0.704, "largest_force_left_eV_per_angstrom": 1.405, "dopants": {"Sc": {"effective_coordination_number": 5.47, "oxygen_bond_angstrom": 2.124, "share_of_its_oxygens_on_Si": 0.27, "share_of_its_oxygens_on_Hf": 0.73}, "Ta": {"effective_coordination_number": 5.15, "oxygen_bond_angstrom": 1.955, "share_of_its_oxygens_on_Si": 0.11, "share_of_its_oxygens_on_Hf": 0.7}}, "Si_O_Si_bridges": 46, "oxygens_on_one_Si": 4, "O_O_bonds": 0}, "structure_from_the_learned_potentials": {"cell_angstrom": [10.5, 10.5, 30.0], "elements": "O Si O O Si O O O Si O O O Si Si O O Si O O Si Si Si O O O O O O O Si Si O O Si O Si Si O Si O O O O O O O Si O O Si O Si O Si O Si O O O Si O O O Si O O Si Si O O O O O O Hf O O Hf O Hf O Hf O O Hf O O O O O O Hf O O Hf Hf O O Hf O Hf O O O O O O Hf Hf Hf O Hf O Hf Hf O Hf O O O O Hf O O O Hf Hf O O Hf O O O Hf O O Hf O O O Hf O O O O Sc Ta O O O O O O O Ta O O O Ta O Sc O O Ta O Ta O O Ta O", "tags": "11101001111001111000000001101101110011010000100011111010011010010000101122212222121121212211212111112211211111222112112211221221122212111222122111111111111111111111111111", "positions_angstrom": [[9.322, 8.813, 12.806], [8.966, 10.152, 11.93], [6.009, 6.215, 9.342], [5.727, 4.44, 7.565], [3.031, 7.917, 11.466], [9.86, 3.636, 6.165], [4.069, 10.345, 7.904], [2.352, 7.802, 15.323], [0.614, 1.875, 12.073], [6.688, 3.744, 9.786], [8.833, 5.45, 15.697], [3.89, 1.062, 5.561], [5.192, 7.603, 6.349], [6.195, 0.919, 11.228], [0.767, 5.042, 10.365], [3.228, 5.707, 9.315], [1.66, 6.131, 9.542], [2.062, 2.992, 5.914], [9.553, 6.292, 6.323], [6.739, 4.906, 8.723], [4.602, 10.347, 6.359], [10.162, 10.208, 6.791], [0.714, 2.523, 8.101], [4.682, 3.587, 5.477], [3.867, 2.398, 7.82], [7.09, 9.836, 14.2], [2.12, 1.371, 12.456], [0.279, 1.008, 5.994], [8.83, 2.146, 9.464], [8.571, 8.685, 9.623], [3.622, 2.554, 6.2], [8.083, 7.639, 10.799], [4.804, 0.757, 12.073], [6.935, 8.253, 14.411], [6.201, 0.14, 6.526], [4.479, 6.776, 9.193], [8.702, 7.373, 12.287], [0.633, 1.674, 10.481], [4.22, 1.172, 8.846], [3.154, 1.026, 10.054], [7.399, 4.626, 5.589], [4.439, 8.884, 5.651], [8.222, 4.952, 8.036], [5.248, 6.187, 5.555], [5.674, 1.097, 9.656], [1.017, 6.368, 8.031], [5.783, 4.693, 5.972], [9.318, 7.638, 8.659], [9.808, 6.152, 12.343], [10.241, 4.747, 11.596], [2.851, 9.479, 11.82], [3.241, 0.537, 11.61], [7.023, 3.805, 17.548], [8.778, 4.847, 6.49], [7.34, 10.286, 11.567], [7.301, 9.563, 7.029], [8.658, 9.953, 6.25], [0.356, 3.464, 12.449], [1.744, 7.418, 10.563], [10.303, 7.266, 7.415], [7.119, 2.204, 11.628], [10.142, 0.188, 8.345], [4.367, 7.405, 7.72], [7.925, 3.024, 10.494], [7.586, 9.566, 8.632], [0.325, 8.695, 6.761], [10.347, 1.604, 9.113], [0.586, 2.57, 6.486], [8.819, 4.205, 11.094], [6.732, 8.081, 6.626], [9.51, 9.73, 10.456], [4.303, 7.802, 10.438], [8.702, 9.482, 22.508], [5.202, 6.759, 22.708], [1.703, 8.233, 24.093], [8.269, 9.045, 19.791], [3.444, 1.838, 24.517], [10.449, 0.397, 22.987], [5.196, 4.23, 22.511], [10.449, 5.646, 22.994], [3.544, 6.144, 20.946], [5.205, 8.232, 24.098], [1.999, 4.81, 19.314], [7.453, 7.164, 13.311], [6.95, 0.395, 22.995], [2.193, 5.197, 15.364], [6.948, 1.835, 24.522], [9.955, 3.96, 17.548], [10.452, 9.528, 24.461], [1.7, 6.759, 22.706], [5.516, 9.175, 19.413], [6.745, 5.223, 19.035], [1.699, 1.509, 22.701], [5.077, 6.586, 18.921], [8.696, 2.982, 24.098], [10.198, 10.092, 19.145], [3.224, 8.545, 20.454], [2.271, 7.034, 18.299], [5.622, 2.144, 16.811], [3.687, 1.027, 20.741], [1.697, 2.981, 24.095], [6.956, 9.529, 24.471], [10.478, 7.794, 17.1], [1.648, 2.365, 14.766], [3.452, 7.089, 24.517], [7.178, 3.539, 20.4], [9.61, 1.753, 15.762], [5.285, 2.397, 20.547], [8.538, 3.53, 16.28], [1.708, 6.849, 20.28], [10.449, 1.834, 24.518], [3.45, 5.646, 22.992], [8.701, 6.759, 22.707], [3.651, 5.272, 18.23], [0.762, 3.351, 18.776], [8.699, 1.512, 22.705], [8.95, 7.302, 20.517], [8.779, 6.2, 18.831], [3.454, 9.531, 24.469], [10.454, 7.086, 24.522], [10.486, 5.979, 20.944], [7.112, 10.451, 18.876], [5.208, 9.48, 22.512], [5.2, 1.508, 22.708], [4.331, 3.837, 16.937], [8.703, 8.233, 24.095], [6.95, 5.644, 22.996], [10.027, 0.651, 20.831], [5.291, 1.41, 18.764], [3.45, 0.395, 22.991], [6.94, 4.277, 24.472], [1.706, 9.48, 22.508], [10.15, 3.284, 20.413], [5.196, 2.983, 24.097], [6.866, 0.954, 20.893], [1.694, 9.768, 18.64], [3.603, 10.095, 19.27], [8.691, 4.232, 22.514], [6.954, 7.085, 24.523], [1.697, 4.23, 22.512], [5.0, 7.594, 20.698], [10.442, 4.277, 24.468], [3.445, 4.28, 24.469], [8.369, 1.618, 18.968], [2.061, 2.884, 17.121], [7.987, 0.161, 15.775], [0.887, 1.47, 16.278], [4.247, 4.591, 14.216], [6.935, 6.677, 17.426], [5.456, 7.764, 14.917], [9.834, 0.912, 12.552], [3.255, 7.028, 12.828], [8.821, 10.071, 17.602], [1.249, 10.176, 16.081], [3.547, 6.352, 14.649], [4.279, 1.857, 15.41], [8.02, 8.182, 15.715], [0.204, 8.291, 20.078], [3.157, 3.416, 15.354], [4.92, 4.115, 19.461], [5.342, 7.924, 17.002], [4.191, 6.384, 16.535], [6.347, 0.042, 16.969], [8.804, 6.872, 16.878], [0.479, 1.384, 18.231], [8.65, 2.27, 20.679], [3.73, 9.162, 17.358], [7.188, 2.142, 15.591], [1.867, 8.478, 16.966], [6.926, 6.442, 20.807]]}, "structure_after_r2SCAN": {"cell_angstrom": [10.5, 10.5, 30.0], "elements": "O Si O O Si O O O Si O O O Si Si O O Si O O Si Si Si O O O O O O O Si Si O O Si O Si Si O Si O O O O O O O Si O O Si O Si O Si O Si O O O Si O O O Si O O Si Si O O O O O O Hf O O Hf O Hf O Hf O O Hf O O O O O O Hf O O Hf Hf O O Hf O Hf O O O O O O Hf Hf Hf O Hf O Hf Hf O Hf O O O O Hf O O O Hf Hf O O Hf O O O Hf O O Hf O O O Hf O O O O Sc Ta O O O O O O O Ta O O O Ta O Sc O O Ta O Ta O O Ta O", "tags": "11101001111001111000000001101101110011010000100011111010011010010000101122212222121121212211212111112211211111222112112211221221122212111222122111111111111111111111111111", "positions_angstrom": [[8.981, 8.734, 12.858], [8.883, 10.089, 11.917], [6.0, 6.204, 9.353], [5.727, 4.44, 7.565], [2.937, 8.003, 11.332], [9.86, 3.636, 6.165], [4.069, 10.345, 7.904], [1.509, 7.095, 14.864], [0.53, 1.878, 12.201], [6.646, 3.717, 9.754], [7.876, 4.874, 15.358], [3.89, 1.062, 5.561], [5.192, 7.603, 6.349], [6.175, 0.974, 11.22], [0.796, 5.138, 10.41], [3.218, 5.731, 9.351], [1.655, 6.19, 9.522], [2.062, 2.992, 5.914], [9.553, 6.292, 6.323], [6.739, 4.906, 8.723], [4.602, 10.347, 6.359], [10.162, 10.208, 6.791], [0.714, 2.523, 8.101], [4.682, 3.587, 5.477], [3.867, 2.398, 7.82], [6.276, 9.272, 13.784], [2.147, 1.507, 12.448], [0.279, 1.008, 5.994], [8.796, 2.126, 9.389], [8.547, 8.663, 9.601], [3.622, 2.554, 6.2], [7.965, 7.621, 10.715], [4.783, 0.869, 12.067], [6.254, 7.703, 13.996], [6.201, 0.14, 6.526], [4.479, 6.776, 9.193], [8.488, 7.284, 12.214], [0.532, 1.699, 10.556], [4.22, 1.172, 8.846], [3.132, 1.046, 10.037], [7.399, 4.626, 5.589], [4.439, 8.884, 5.651], [8.222, 4.952, 8.036], [5.248, 6.187, 5.555], [5.668, 1.116, 9.649], [1.017, 6.368, 8.031], [5.783, 4.693, 5.972], [9.318, 7.638, 8.659], [9.693, 6.165, 12.305], [10.193, 4.787, 11.544], [2.834, 9.545, 11.813], [3.23, 0.61, 11.601], [6.258, 3.203, 17.163], [8.778, 4.847, 6.49], [7.291, 10.324, 11.546], [7.301, 9.563, 7.029], [8.658, 9.953, 6.25], [0.267, 3.519, 12.426], [1.689, 7.606, 10.347], [10.303, 7.266, 7.415], [7.144, 2.24, 11.613], [10.142, 0.188, 8.345], [4.367, 7.405, 7.72], [7.919, 3.022, 10.419], [7.586, 9.566, 8.632], [0.325, 8.695, 6.761], [10.347, 1.604, 9.113], [0.586, 2.57, 6.486], [8.815, 4.239, 10.939], [6.732, 8.081, 6.626], [9.5, 9.636, 10.492], [4.283, 7.852, 10.407], [7.814, 8.934, 22.07], [4.314, 6.212, 22.27], [0.815, 7.686, 23.655], [7.404, 8.43, 19.402], [2.556, 1.29, 24.079], [9.561, -0.151, 22.549], [4.307, 3.682, 22.073], [9.561, 5.098, 22.556], [2.634, 5.547, 20.548], [4.316, 7.685, 23.66], [1.139, 4.299, 18.758], [7.149, 6.792, 13.0], [6.062, -0.152, 22.556], [1.717, 4.576, 15.584], [6.06, 1.287, 24.084], [9.29, 3.25, 16.927], [9.564, 8.981, 24.022], [0.812, 6.211, 22.267], [4.654, 8.497, 18.878], [5.748, 4.56, 18.618], [0.811, 0.962, 22.263], [4.1, 5.883, 18.492], [7.808, 2.434, 23.66], [9.361, 9.495, 18.742], [2.359, 7.942, 19.97], [1.43, 6.516, 17.791], [4.742, 1.509, 16.372], [2.794, 0.421, 20.278], [0.808, 2.434, 23.656], [6.067, 8.981, 24.032], [9.64, 7.236, 16.6], [0.668, 2.001, 14.335], [2.564, 6.542, 24.079], [6.243, 2.936, 19.995], [8.75, 1.089, 15.358], [4.369, 1.798, 20.066], [7.684, 2.914, 15.848], [0.86, 6.227, 19.791], [9.561, 1.287, 24.08], [2.562, 5.098, 22.554], [7.813, 6.212, 22.268], [2.691, 4.701, 17.439], [-0.021, 2.749, 18.319], [7.811, 0.965, 22.267], [8.088, 6.657, 20.05], [8.041, 5.549, 18.38], [2.566, 8.984, 24.031], [9.565, 6.539, 24.084], [9.637, 5.394, 20.511], [6.272, 9.831, 18.491], [4.319, 8.932, 22.074], [4.312, 0.961, 22.27], [3.742, 3.296, 16.316], [7.815, 7.685, 23.657], [6.061, 5.097, 22.558], [9.151, 0.109, 20.39], [4.424, 0.742, 18.305], [2.561, -0.152, 22.553], [6.052, 3.73, 24.034], [0.818, 8.933, 22.07], [9.217, 2.756, 19.856], [4.308, 2.436, 23.659], [5.982, 0.353, 20.443], [0.834, 9.171, 18.165], [2.743, 9.489, 18.801], [7.803, 3.684, 22.076], [6.066, 6.538, 24.085], [0.809, 3.683, 22.073], [4.1, 6.925, 20.212], [9.554, 3.73, 24.03], [2.557, 3.733, 24.031], [7.462, 1.056, 18.509], [1.405, 2.148, 16.745], [7.178, -0.485, 15.394], [0.048, 0.899, 15.859], [3.225, 4.206, 13.677], [6.105, 6.207, 17.204], [4.792, 7.102, 14.378], [9.764, 0.815, 12.538], [2.926, 6.928, 12.562], [8.004, 9.475, 17.236], [0.478, 9.639, 15.566], [2.999, 6.013, 14.288], [3.373, 1.266, 14.99], [7.099, 7.67, 15.45], [-0.664, 7.678, 19.603], [2.354, 2.916, 14.875], [3.97, 3.43, 18.902], [4.705, 7.624, 16.689], [3.619, 6.049, 16.105], [5.5, -0.731, 16.565], [7.952, 6.286, 16.547], [-0.379, 0.782, 17.781], [7.766, 1.7, 20.216], [2.874, 8.62, 16.858], [6.33, 1.48, 15.219], [1.003, 7.924, 16.479], [6.047, 5.815, 20.338]]}, "run_times": ["melt and quench of 2 cells with the learned potential PET-MAD, 64 runs (170 atoms): 2,195 to 5,505 s each on 4 vCPUs (AMD EPYC, Intel Xeon).", "r²SCAN relaxation, 126 runs (170 atoms): 146 to 971 s each on 16 vCPUs (AMD EPYC, Intel Xeon).", "HSE06 single point, 4 runs (170 atoms): 446 to 531 s each on 16 vCPUs (AMD EPYC)."]}